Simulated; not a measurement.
{"formula": "ZrSe2", "space_group": "P-3m1", "property": "the gap in a hybrid whose exact exchange follows the crystal's screening at every distance", "method": {"name": "a range-separated dielectric-dependent hybrid, starting from the crystal as relaxed in r²SCAN+rVV10", "program": "dft", "run_in": "DD-RSH-CAM with spin–orbit coupling", "in_general": "DD-RSH-CAM (Chen et al., 2018, Phys. Rev. Materials 2, 073803) has full exact exchange at short range, and at long range a share 1/ε∞, by r²SCAN. Elements beyond Ni bring spin–orbit coupling, except beside some lanthanides. Zero-point motion is omitted. On 37 semiconductors without O or Cu, at measured cells, its mean error was 0.16 eV, and plain HSE06's 0.22. Many oxides' gaps are 0.5 to 1 eV too wide. The DFT code gives the permittivity, the screening and the levels. Our own scripts fit the range, and find the band edges, taking levels between the k-mesh's points from a like hybrid of shorter range.", "caveats": ["Where a band edge is made of d levels whose shell isn't full, DD-RSH-CAM's gap can be far too wide: by 1 to 3 eV in the monoxides from MnO to NiO (Liu et al., 2020, J. Phys.: Condens. Matter 32, 015502). In our tests it is 0.7 eV too wide in TiO₂, whose shell is empty, and in LiCoO₂, whose cobalt has no moment, it is 6.5 eV where HSE06 gives 4.2."]}, "notes": ["Where a band edge is made of d levels whose shell isn't full, DD-RSH-CAM's gap can be far too wide: by 1 to 3 eV in the monoxides from MnO to NiO (Liu et al., 2020, J. Phys.: Condens. Matter 32, 015502). In our tests it is 0.7 eV too wide in TiO₂, whose shell is empty, and in LiCoO₂, whose cobalt has no moment, it is 6.5 eV where HSE06 gives 4.2."], "caution": "Some of these results are doubtful; see the notes after them.", "values": {"band_gap_by_DD-RSH-CAM_in_eV": 0.84, "excess_of_the_least_direct_gap_over_the_band_gap_by_DD-RSH-CAM_in_eV": 0.85, "electronic_permittivity_by_r²SCAN": 10.63, "inverse_range_of_the_screening_in_Å⁻¹": 1.24}, "structure": {"cell": {"a": 3.788, "c": 6.183}, "sites": [["Zr", "1a", 0, 0, 0], ["Se", "2d", "1/3", "2/3", 0.2537]], "relaxed_in": "r²SCAN+rVV10", "starting_structure": "a calculated one from the Materials Project"}, "notes_on_the_results": {"notes": ["The DFT code calculated the crystal as relaxed in r²SCAN+rVV10, with no atom moved, and made its orbitals self-consistent in the dielectric-dependent hybrid DD-RSH-CAM. Here its share of exact exchange falls from 100% at short range to 9.4% at long range, and the rest is PBE's. The share is half way down when two electrons are 0.38 Å apart.", "The share at long range is the inverse of the electronic permittivity, which by perturbation theory in r²SCAN is 10.6, the mean of the principal values 6.5, 12.7 and 12.7. One share is a rough description of screening that differs so much by direction.", "The inverse range, μ = 1.24 Å⁻¹, is fitted to the screening, as calculated at 312 wavevectors in the random-phase approximation on r²SCAN's bands.", "Band gap in DD-RSH-CAM, with spin–orbit coupling: 0.84 eV, indirect, from Γ to L. The least direct gap is 1.69 eV, at Γ. Without the coupling the band gap is 0.99 eV."]}, "run_times": {"this_calculation": ["r²SCAN DFPT permittivity and Born charges with their ground state (3 atoms, 320 k-points, 1,568-point k-mesh for the field's response in a reduced basis): 4.8 min on 4 vCPUs (Intel Xeon).", "RPA@r²SCAN dielectric matrix at one q-point with its ground state (3 atoms, 9 k-points, 690 empty bands, 150 eV screening cutoff): 4 s on 4 vCPUs (AMD EPYC).", "DD-RSH-CAM single point (3 atoms, 240 k-points): 11 s on 16 vCPUs (AMD EPYC).", "DD-RSH-CAM's screened stand-in single point with band energies (3 atoms, 240 k-points, bands at 4 k-points): 21 s on 16 vCPUs (AMD EPYC).", "r²SCAN+SOC single point with band energies (3 atoms, 196 k-points, with a search for the band edges over many further k-points): 45 s on 4 vCPUs (Intel Xeon).", "DD-RSH-CAM+SOC single point (3 atoms, 240 k-points): 59 s on 16 vCPUs (AMD EPYC).", "DD-RSH-CAM's screened stand-in+SOC single point with band energies (3 atoms, 240 k-points, bands at 1 k-point): 67 s on 16 vCPUs (AMD EPYC).", "Together these used 65 vCPU-minutes."]}}